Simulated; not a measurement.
{"formula": "ZnV2O6", "space_group": "P-1", "property": "electric field gradients and quadrupole couplings", "method": {"name": "r²SCAN", "program": "dft", "known_error": "In our tests on 74 crystals, 83 quadrupole couplings of various elements lay typically 10% from the measured ones, and within 25% four times in five, though small ones can be far off."}, "notes": ["The gradients are for atoms at rest. Vzz is the tensor's principal value of largest size. A coupling is the size of eQVzz/h, for the isotope's tabulated quadrupole moment Q (Stone, IAEA, INDC(NDS)-0833, 2021). A site's number counts its element's sites in the structure's order.", "The remaining notes are on the crystal's structure and ground state.", "In our tests on thirteen oxides of pentavalent V, the gap in r²SCAN was from 13% narrower than the measured one to 30% wider, and more often wider."], "caution": "Some of these results are doubtful; see the notes after them.", "structure": {"cell": {"a": 4.829, "b": 7.187, "c": 8.883, "alpha": 102.28, "beta": 90.15, "gamma": 93.1}, "sites": [["Zn", "1a", 0, 0, 0], ["Zn", "2i", 0.0208, 0.023, 0.6688], ["V", "2i", 0.1233, 0.5836, 0.7632], ["V", "2i", 0.4552, 0.7126, 0.1064], ["V", "2i", 0.4575, 0.7132, 0.471], ["O", "2i", 0.1074, 0.8222, 0.8003], ["O", "2i", 0.1687, 0.8431, 0.1407], ["O", "2i", 0.1714, 0.8452, 0.4821], ["O", "2i", 0.1936, 0.521, 0.2534], ["O", "2i", 0.3018, 0.5286, 0.9228], ["O", "2i", 0.301, 0.5264, 0.5856], ["O", "2i", 0.3459, 0.1666, 0.3936], ["O", "2i", 0.3493, 0.1651, 0.9878], ["O", "2i", 0.3722, 0.2205, 0.7013]], "relaxed_in": "r²SCAN", "starting_structure": "a calculated one from the Open Quantum Materials Database"}, "values": {"sites": {"Zn1": {"Vzz_1e21_V_per_m2": -0.97, "asymmetry": 0.96, "isotope": "67Zn", "quadrupole_coupling_size_MHz": 2.85, "highest_NQR_line_MHz": 0.759}, "Zn2": {"Vzz_1e21_V_per_m2": -3.03, "asymmetry": 0.94, "isotope": "67Zn", "quadrupole_coupling_size_MHz": 8.94, "highest_NQR_line_MHz": 2.39}, "V1": {"Vzz_1e21_V_per_m2": -4.58, "asymmetry": 0.49, "Vzz_axis": "towards a neighbouring O", "isotope": "51V", "quadrupole_coupling_size_MHz": 5.76, "highest_NQR_line_MHz": 1.2}, "V2": {"Vzz_1e21_V_per_m2": -3.22, "asymmetry": 0.67, "Vzz_axis": "at 56° to its shortest bond (to O)", "isotope": "51V", "quadrupole_coupling_size_MHz": 4.04, "highest_NQR_line_MHz": 0.825}, "V3": {"Vzz_1e21_V_per_m2": -3.35, "asymmetry": 0.48, "Vzz_axis": "at 56° to its shortest bond (to O)", "isotope": "51V", "quadrupole_coupling_size_MHz": 4.22, "highest_NQR_line_MHz": 0.882}, "O1": {"Vzz_1e21_V_per_m2": -5.27, "asymmetry": 0.25, "isotope": "17O", "quadrupole_coupling_size_MHz": 3.26, "highest_NQR_line_MHz": 0.967}, "O2": {"Vzz_1e21_V_per_m2": -5.12, "asymmetry": 0.44, "isotope": "17O", "quadrupole_coupling_size_MHz": 3.17, "highest_NQR_line_MHz": 0.918}, "O3": {"Vzz_1e21_V_per_m2": -4.79, "asymmetry": 0.4, "isotope": "17O", "quadrupole_coupling_size_MHz": 2.96, "highest_NQR_line_MHz": 0.863}, "O4": {"Vzz_1e21_V_per_m2": -2.94, "asymmetry": 0.79, "isotope": "17O", "quadrupole_coupling_size_MHz": 1.82, "highest_NQR_line_MHz": 0.499}, "O5": {"Vzz_1e21_V_per_m2": -5.16, "asymmetry": 0.49, "isotope": "17O", "quadrupole_coupling_size_MHz": 3.19, "highest_NQR_line_MHz": 0.918}, "O6": {"Vzz_1e21_V_per_m2": -5.05, "asymmetry": 0.52, "isotope": "17O", "quadrupole_coupling_size_MHz": 3.13, "highest_NQR_line_MHz": 0.896}, "O7": {"Vzz_1e21_V_per_m2": 2.38, "asymmetry": 0.93, "isotope": "17O", "quadrupole_coupling_size_MHz": 1.47, "highest_NQR_line_MHz": 0.395}, "O8": {"Vzz_1e21_V_per_m2": -2.72, "asymmetry": 0.92, "isotope": "17O", "quadrupole_coupling_size_MHz": 1.68, "highest_NQR_line_MHz": 0.451}, "O9": {"Vzz_1e21_V_per_m2": -3.91, "asymmetry": 0.42, "isotope": "17O", "quadrupole_coupling_size_MHz": 2.42, "highest_NQR_line_MHz": 0.704}}}, "ground_state": {"method": "r²SCAN", "program": "dft", "energy_above_hull_meV_per_atom": 9, "magnetic_order": "none"}, "notes_on_the_results": {"notes": ["By Löwdin's projections, V1's d orbitals hold 3.22 electrons, and dxy + dx²−y² − (dxz + dyz)/2 − dz² is −0.20, with z along the axis of Vzz; V2's d orbitals hold 3.20 electrons, and dxy + dx²−y² − (dxz + dyz)/2 − dz² is −0.10, with z along the axis of Vzz; V3's d orbitals hold 3.21 electrons, and dxy + dx²−y² − (dxz + dyz)/2 − dz² is −0.09, with z along the axis of Vzz. These counts move charge from anions to cations, so they compare only between sites with like neighbours, and to about 0.03 electron. A positive imbalance makes Vzz more positive, but uneven p orbitals, which aren't counted, often outweigh it.", "Where the asymmetry is near 1, Vzz's sign and axis say little."]}, "run_times": {"this_property": ["r²SCAN single point with electric field gradients (27 atoms, 160 k-points): 27 s on 16 vCPUs (AMD EPYC).", "r²SCAN single point (27 atoms, 160 k-points): 33 s on 16 vCPUs (AMD EPYC).", "Together these used 16 vCPU-minutes."]}}